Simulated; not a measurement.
{"formula": "KAlH4", "space_group": "Pnma", "property": "Bader charges", "method": {"name": "r²SCAN, with Bader's analysis of the density", "program": "our DFT code", "known_error": "In our tests on over 100 crystals, our DFT code's and VASP's mean charges of an element differed by 0.01 e in the median, and by about 0.3 e at most, in perchlorates, where our DFT code's match a calculation with all the electrons."}, "notes": ["A Bader charge is not an oxidation state: in a salt it's usually smaller, and in an alloy it also counts how the atoms share the space.", "Our own script averages the atoms' charges, and gives any maximum of the density on a bond between two like atoms of a non-metal or metalloid to those atoms.", "The remaining notes are on the crystal's structure and ground state.", "The gap in r²SCAN is typically 20 to 30% too narrow, by our tests."], "structure": {"cell": {"a": 8.788, "b": 5.701, "c": 7.268}, "sites": [["K", "4c", 0.1769, 0.25, 0.1636], ["Al", "4c", 0.0687, 0.25, 0.6811], ["H", "4c", 0.2129, 0.25, 0.5417], ["H", "4c", 0.4076, 0.25, 0.9272], ["H", "8d", 0.0802, 0.0198, 0.8127]], "relaxed_in": "r²SCAN", "starting_structure": "a calculated one from the Materials Project"}, "values": {"mean_charges_e": {"K": 0.85, "Al": 2.28, "H": -0.78}, "mean_basin_volumes_Å3": {"K": 21.8, "Al": 6.1, "H": 15.8}}, "ground_state": {"method": "r²SCAN", "program": "our DFT code", "energy_above_hull_meV_per_atom": 0, "magnetic_order": "none"}, "run_times": {"this_property": ["Our DFT code, r²SCAN single point with Bader charges (24 atoms, 120 k-points): 5 s on 16 vCPUs (AMD EPYC)."]}}